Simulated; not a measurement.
{"formula": "NiPtAl", "space_group": "I4mm", "property": "orbital make-up of the electronic states", "method": {"name": "r²SCAN, with Löwdin's projections of the states", "program": "our DFT code", "known_error": "In our tests on 61 crystals, our DFT code and VASP agreed within 0.05 eV on a centre and 1 point on a share nine times in ten, but another choice of orbitals often changes a share by 10 to 60% of itself, and typically moves a centre by 0.1 eV, or by 0.3 for an early metal's d and 0.7 for a metal's p."}, "notes": ["Our DFT code projects the states on free atoms' orbitals, made orthogonal by Löwdin's method, and our own script averages over energy, so counts and shares are approximate.", "A shell's centre is the mean energy of the middle 80% of its filled states, over all its element's atoms, and its marks are the means around their 10% and 90% points. Its count includes its share of the bonds, so a formally empty shell has one too.", "Energies are from the Fermi level, and states are counted down to −12 eV, or −17 for Al 3p. A shell may have gaps between its marks, so its centre is a mean and needn't be a level. Weight in a distant band can pull a mark far out, and the centre too.", "Densities of states are of both spins, and are converged to about 5%, except beside narrow peaks and in dips. Those at the Fermi level are averaged over about 0.1 eV, so beside a steep edge they take in its tail.", "The rest of the states lies in shells that aren't named, such as most elements' outer s, or in no orbital, as between the atoms. Most metals' empty p shells aren't projected on, so their neighbours' counts and shares take in part of that weight.", "These states are calculated without spin–orbit coupling, which would split Pt 5d."], "values": {"filled_shells": {"Ni 3d": {"electrons_per_atom": 9.0, "centre_eV": -1.7, "lower_mark_eV": -3.6, "upper_mark_eV": -0.6}, "Pt 5d": {"electrons_per_atom": 9.1, "centre_eV": -3.99, "lower_mark_eV": -6.2, "upper_mark_eV": -1.4}, "Al 3p": {"electrons_per_atom": 2.3, "centre_eV": -4.84, "lower_mark_eV": -8.5, "upper_mark_eV": -1.5}}, "states_at_the_fermi_level_per_eV_per_atom": 0.42, "mean_states_per_eV_per_atom_in_ranges_from_the_fermi_level": {"−1.5 to 0 eV": 1.24, "−0.3 to 0 eV": 0.55, "0 to 0.3 eV": 0.33, "0 to 1.5 eV": 0.33}, "shares_at_the_fermi_level_percent": {"Ni 3d": 50, "Pt 5d": 20, "Al 3p": 17, "the rest": 14}, "states_at_the_fermi_level_per_eV_per_atom_of_its_element": {"Ni 3d": 0.62, "Pt 5d": 0.25, "Al 3p": 0.21}}, "structure": {"cell": {"a": 2.868, "c": 9.404}, "sites": [["Ni", "2a", 0, 0, 0], ["Pt", "2a", 0, 0, 0.3114], ["Al", "2a", 0, 0, 0.6417]], "relaxed_in": "r²SCAN", "starting_structure": "a calculated one from the Alexandria database"}, "ground_state": {"method": "r²SCAN", "program": "our DFT code", "energy_above_hull_meV_per_atom": 112, "magnetic_order": "none"}, "notes_on_the_results": {"notes": ["Within 1.5 eV of the Fermi level the density of states, per eV and atom and averaged over about 0.1 eV, is highest (2.22) at −0.85 eV. It stays above half of that from −1.33 to −0.58 eV. Within 1.5 eV of the Fermi level it is lowest (0.28) at +0.25 eV."]}, "run_times": {"this_property": ["Our DFT code, r²SCAN single point with density of states (3 atoms, 13×13×13 k-mesh, 24×24×24 k-mesh for the density of states): 54 s on 4 vCPUs (Intel Xeon)."]}}